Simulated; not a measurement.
{"formula": "Ba2SrAg6", "space_group": "P6/mmm", "property": "Bader charges", "method": {"name": "r²SCAN, with Bader's analysis of the density", "program": "our DFT code", "known_error": "In our tests on over 100 crystals, our DFT code's and VASP's mean charges of an element differed by 0.01 e in the median, and by about 0.3 e at most, in perchlorates, where our DFT code's match a calculation with all the electrons."}, "notes": ["A Bader charge is not an oxidation state: in a salt it's usually smaller, and in an alloy it also counts how the atoms share the space.", "Our own script averages the atoms' charges, and gives any maximum of the density on a bond between two like atoms of a non-metal or metalloid to those atoms.", "Electrons between the atoms, as in an electride, count as an atom's unless the density has a maximum there."], "values": {"mean_charges_e": {"Ba": 1.27, "Sr": 1.41, "Ag": -0.66}, "mean_basin_volumes_Å3": {"Ba": 28.4, "Sr": 21.9, "Ag": 30.1}}, "structure": {"cell": {"a": 8.348, "c": 4.294}, "sites": [["Ba", "2c", "1/3", "2/3", 0], ["Sr", "1a", 0, 0, 0], ["Ag", "6k", 0.3309, 0, 0.5]], "relaxed_in": "r²SCAN", "starting_structure": "a calculated one from the Alexandria database"}, "ground_state": {"method": "r²SCAN", "program": "our DFT code", "energy_above_hull_meV_per_atom": 10, "magnetic_order": "none"}, "run_times": {"this_property": ["Our DFT code, r²SCAN single point with Bader charges (9 atoms, 432 k-points): 27 s on 4 vCPUs (AMD EPYC)."]}}